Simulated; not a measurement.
{"formula": "GaSbTe2", "space_group": "R-3m", "property": "optical response and colour of a metal", "method": {"name": "r²SCAN+rVV10", "program": "dft", "known_error": "In our tests on 21 metals, its reflectance near 633 nm missed the measured one by 4 percentage points in the median, but by 19 to 28 in copper, TiN and AuAl₂, and in an earlier test by 38 in VN."}, "notes": ["The spectrum is that of independent particles, without local fields or spin–orbit coupling. The free electrons' damping isn't calculated, but taken as 0.1 eV. The transitions between bands are smeared by 0.1 eV, and their lifetimes, which would smooth peaks and dips, are left out.", "A reflectance is a flat surface's at normal incidence, and the colour is that of its mirror reflection in daylight. They and ε are means over polarisations. The film is free-standing and has that mean ε, and the sunlight is AM1.5G. The sphere is far smaller than the wavelength, and a value for a range is a mean over photon energy. The dip is the lowest clear local minimum from 390 to 750 nm, and its place is only rough."], "caution": "Some of these results are doubtful; see the notes after them.", "structure": {"cell": {"a": 4.338, "c": 21.203}, "sites": [["Ga", "3a", 0, 0, 0], ["Sb", "3b", 0, 0, 0.5], ["Te", "6c", 0, 0, 0.2525]], "relaxed_in": "r²SCAN+rVV10", "starting_structure": "a calculated one from the Alexandria database"}, "values": {"unscreened_plasma_energy_of_free_electrons_eV": null, "polarisation_of_plasmon_and_onset": "none, as they are those of the mean ε", "lowest_plasmon_eV": null, "interband_onset_eV": null, "reflectance_percent": {"450 nm": 79, "550 nm": 71, "633 nm": 78, "650 nm": 79}, "permittivity_at_633_nm": {"ε1": -25, "ε2": 24}, "dip_in_reflectance": {"wavelength_nm": 570, "reflectance_percent": 69}, "interband_ε2": {"0.5 eV": 99, "0.75 eV": 105, "1 eV": 95, "1.25 eV": 122, "1.5 eV": 71, "2 eV": 23, "3 eV": 9.8, "5 eV": 1.7}, "plasmonic_quality_−ε1/ε2_at_633_nm": 1.1, "colour_CIELAB": {"L*": 88, "a*": 3, "b*": -5, "C*": 6}, "sunlight_absorbed_by_an_opaque_piece_percent": 23, "daylight_through_a_10_nm_film_percent": 13, "width_of_hyperbolic_range_eV": 0.0, "absorption_of_a_small_sphere_in_water_um2_per_um3": {"400 to 700 nm": 7.5, "700 to 1350 nm": 1.5}, "mean_interband_ε2_from_800_to_2500_nm": 102}, "ground_state": {"method": "r²SCAN+rVV10", "program": "dft", "energy_above_hull_meV_per_atom": 136, "magnetic_order": "none"}, "notes_on_the_results": {"notes": ["In this method it is a semimetal, whose few free carriers depend on how the Fermi level is smeared. Their plasma energy comes out about 0.8 eV (0.9 across c and 0.6 along c), which is too rough to count as a value, and the plasmon gets none either.", "Up to 8 eV, the mean ε₂ of the transitions between bands has local peaks of 121 at 1.2 eV, 5.5 at 6.0 eV and 5.7 at 7.1 eV. It is already over 1 at 0.3 eV, the lowest energy that is looked at, so no onset is given.", "Between 0.5 and 5 eV, a small sphere of it in water absorbs with its most prominent peak at 4.80 eV, where its cross-section for each volume is 283 μm² per μm³ and ε is −3.2 + 1.7i for the polarisation that absorbs most. The sphere's plasmon needs ε₁ near −3.5 and a small ε₂.", "From 5.48 eV to 5.56 eV, ε₁ is negative for one polarisation and positive for another. But to count as hyperbolic it has to be larger in size than ε₂ in both, and no such range is 0.05 eV wide. Within that stretch it comes nearest at 5.52 eV, where ε is 0.23 + 2.3i across c and −0.21 + 2.1i along c.", "The remaining notes are on the crystal's structure and ground state.", "The ground state's bands, in r²SCAN+rVV10, touch or overlap only slightly, and that functional can close a real gap."]}, "run_times": {"this_property": ["r²SCAN+rVV10 single point with independent-particle optics (4 atoms, 500 k-points, 63 bands, k·p interpolation between the k-points): 44 s on 4 vCPUs (AMD EPYC)."]}}